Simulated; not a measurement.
{"formula": "C14H11GdN2O11", "space_group": "P-1", "property": "relaxed structure and formation energy", "method": {"name": "r²SCAN+rVV10", "program": "dft", "known_error": "On molecular and organic crystals with hydrogen in our tests, none with a Hubbard U, it put 14 formation energies 0.1 eV per atom below their measured enthalpies, and made volumes 5% too small, on average. Its competing phases and elements may have used any of our builds. Put on one zero, their energies agreed within 0.13 meV per atom in nine of ten, but about one magnetic run in fifty ended in another state."}, "notes": ["The hull is built from a list of measured and predicted phases of these elements, in the same method. Most of those were relaxed by a learned potential and then loosely by DFT, which in a few left the potential's cell as it was.", "The formation energy leaves out zero-point energy, which matters with so much hydrogen.", "An organic compound can lie far above the hull and still keep, since its bonds change only over high barriers.", "The groups are judged by their atoms' distances, and leave out bonds to metals.", "A label such as N1 counts that element's sites, in the structure's order.", "Our list of phases has no other structure of this formula, so none was compared.", "The gap in r²SCAN+rVV10 is typically 20 to 30% too narrow, by our tests.", "r²SCAN+rVV10 can choose the wrong magnetic order, or give one to a crystal that really has none."], "caution": "Some of these results are doubtful; see the notes after them.", "structure": {"cell": {"a": 8.966, "b": 9.215, "c": 9.16, "alpha": 85.79, "beta": 90.29, "gamma": 85.33}, "sites": [["N", "2i", 0.123, 0.1668, 0.1643], ["N", "2i", 0.1362, 0.8778, 0.7256], ["H", "2i", 0.0175, 0.6623, 0.5309], ["H", "2i", 0.1318, 0.4013, 0.4108], ["H", "2i", 0.3063, 0.2451, 0.6777], ["H", "2i", 0.312, 0.5049, 0.5393], ["H", "2i", 0.3227, 0.6727, 0.0634], ["H", "2i", 0.3216, 0.585, 0.3331], ["H", "2i", 0.4016, 0.386, 0.4454], ["H", "2i", 0.4173, 0.6467, 0.9272], ["H", "2i", 0.438, 0.0229, 0.5818], ["H", "2i", 0.4598, 0.883, 0.183], ["H", "2i", 0.4918, 0.1443, 0.1], ["Gd", "2i", 0.0911, 0.6294, 0.8528], ["C", "2i", 0.0577, 0.2676, 0.8263], ["C", "2i", 0.0551, 0.999, 0.7598], ["C", "2i", 0.1027, 0.0278, 0.206], ["C", "2i", 0.1198, 0.1336, 0.755], ["C", "2i", 0.221, 0.7782, 0.3031], ["C", "2i", 0.2265, 0.9235, 0.2222], ["C", "2i", 0.259, 0.2076, 0.1325], ["C", "2i", 0.2581, 0.1408, 0.6878], ["C", "2i", 0.2714, 0.3687, 0.0988], ["C", "2i", 0.2709, 0.8854, 0.6662], ["C", "2i", 0.3323, 0.0175, 0.6367], ["C", "2i", 0.3516, 0.7425, 0.6306], ["C", "2i", 0.3656, 0.9644, 0.1764], ["C", "2i", 0.3838, 0.1083, 0.131], ["O", "2i", 0.0345, 0.3708, 0.3817], ["O", "2i", 0.0406, 0.7478, 0.0776], ["O", "2i", 0.1153, 0.3841, 0.7881], ["O", "2i", 0.1347, 0.7587, 0.404], ["O", "2i", 0.1472, 0.4477, 0.0758], ["O", "2i", 0.2928, 0.6269, 0.6768], ["O", "2i", 0.3129, 0.459, 0.4451], ["O", "2i", 0.3229, 0.6788, 0.2632], ["O", "2i", 0.3225, 0.696, 0.9579], ["O", "2i", 0.3965, 0.4152, 0.0968], ["O", "2i", 0.4678, 0.7486, 0.5574]], "relaxed_in": "r²SCAN+rVV10", "before_relaxation": {"source": "a measured one from the Crystallography Open Database", "space_group": "P-1", "cell": {"a": 9.225, "b": 9.264, "c": 9.443, "alpha": 86.21, "beta": 87.66, "gamma": 85.32}, "sites": [["N", "2i", 0.1196, 0.1652, 0.1514], ["N", "2i", 0.135, 0.8772, 0.7294], ["H", "2i", 0.0047, 0.6674, 0.5496], ["H", "2i", 0.1181, 0.3848, 0.3988], ["H", "2i", 0.2952, 0.2292, 0.6771], ["H", "2i", 0.3013, 0.4986, 0.5207], ["H", "2i", 0.3014, 0.702, 0.0436], ["H", "2i", 0.3135, 0.6127, 0.3186], ["H", "2i", 0.3812, 0.3972, 0.4385], ["H", "2i", 0.3947, 0.646, 0.9418], ["H", "2i", 0.419, 0.0218, 0.5919], ["H", "2i", 0.4418, 0.9039, 0.1879], ["H", "2i", 0.4682, 0.1387, 0.0907], ["Gd", "2i", 0.0887, 0.6293, 0.8535], ["C", "2i", 0.049, 0.2695, 0.8214], ["C", "2i", 0.054, 0.9996, 0.7615], ["C", "2i", 0.1018, 0.0288, 0.2019], ["C", "2i", 0.1159, 0.1344, 0.7537], ["C", "2i", 0.2167, 0.7858, 0.308], ["C", "2i", 0.2243, 0.9288, 0.2242], ["C", "2i", 0.2534, 0.2057, 0.1131], ["C", "2i", 0.2538, 0.1407, 0.6888], ["C", "2i", 0.2632, 0.3605, 0.0552], ["C", "2i", 0.2694, 0.8849, 0.6708], ["C", "2i", 0.3302, 0.0169, 0.6415], ["C", "2i", 0.3499, 0.7412, 0.6366], ["C", "2i", 0.3609, 0.9703, 0.1794], ["C", "2i", 0.3775, 0.11, 0.1221], ["O", "2i", 0.0367, 0.361, 0.3726], ["O", "2i", 0.0449, 0.7472, 0.0792], ["O", "2i", 0.0991, 0.3874, 0.7767], ["O", "2i", 0.1321, 0.7698, 0.4085], ["O", "2i", 0.1426, 0.4435, 0.0568], ["O", "2i", 0.2872, 0.6268, 0.6776], ["O", "2i", 0.3091, 0.4604, 0.441], ["O", "2i", 0.3153, 0.6856, 0.2646], ["O", "2i", 0.3155, 0.698, 0.9544], ["O", "2i", 0.3797, 0.3978, 0.0074], ["O", "2i", 0.4673, 0.7457, 0.5682]]}}, "values": {"formation_energy_eV_per_atom": -0.813, "energy_above_hull_meV_per_atom": 159, "cohesive_energy_eV_per_atom": 5.4, "band_gap_eV": 2.93, "gap_is_direct": false, "least_direct_gap_eV": 2.96, "density_g_per_cm3": 2.39, "volume_Å3_per_atom": 9.64, "magnetic_order": "antiferromagnetic", "kind_of_order_is_decided_in_this_method": false, "net_moment_μB_per_formula_unit": 0.0, "covalent_groups_of_non_metals_per_formula_unit": {"C14H5N2O8": 1, "H2O": 3}, "dimensions_of_bonding": 1, "is_polar": false, "nearest_neighbours_Å": {"H–O": 0.97, "H–C": 1.08, "C–O": 1.22, "N–C": 1.33, "C–C": 1.38, "Gd–O": 2.37}, "neighbours": {"N1 and N2": "2 C at 1.33 to 1.34 Å (121° apart) and 1 Gd at 2.55 to 2.57 Å", "H1, H2 and H5": "1 O at 0.97 to 0.98 Å, facing 1 O at 1.78 to 1.83 Å (O–H···O 164 to 174°)", "H3, H9, H10 and H11": "1 C at 1.08 Å", "H4, H7 and H8": "1 O at 0.98 to 1.00 Å, facing 1 O at 1.64 to 1.75 Å (O–H···O 165 to 173°)", "H6": "1 O at 1.04 Å, facing 1 O at 1.50 Å (O–H···O 174°)", "Gd": "7 O at 2.37 to 2.56 Å and 2 N at 2.55 and 2.57 Å", "C1, C5, C9 and C12": "2 O at 1.22 to 1.31 Å (124 to 126° apart) and 1 C at 1.49 to 1.51 Å", "C2, C3, C7 and C10": "1 N at 1.33 to 1.34 Å and 2 C at 1.39 to 1.51 Å", "C4 and C6": "3 C at 1.39 to 1.51 Å", "C8, C11, C13 and C14": "1 H at 1.08 Å and 2 C at 1.38 to 1.39 Å (C–C–C 118 to 121°)", "O1 and O9": "2 H at 0.97 to 0.98 Å (103 to 109° apart) and 1 Gd at 2.42 to 2.43 Å", "O2, O3 and O6": "1 C at 1.26 to 1.27 Å and 1 Gd at 2.37 to 2.43 Å", "O4, O10 and O11": "1 C at 1.22 to 1.25 Å", "O5": "1 C at 1.29 Å and 2 Gd at 2.39 and 2.56 Å", "O7": "2 H at 0.99 and 1.00 Å (108° apart)", "O8": "1 H at 1.04 Å and 1 C at 1.31 Å"}, "shortest_distances_of_other_pairs_Å": {"Gd–Gd": 3.92}, "lowest_mixture_of_other_formulas": [{"formula": "NH4HCO3", "space_group": "Pccn", "share_of_atoms": 0.513, "formation_energy_eV_per_atom": -0.965, "structure_is_from": "the Materials Project"}, {"formula": "C", "share_of_atoms": 0.269}, {"formula": "Gd2(CO3)3", "space_group": "I2_13", "share_of_atoms": 0.179, "formation_energy_eV_per_atom": -2.431, "structure_is_by_analogy": true}, {"formula": "H2O", "space_group": "R-3", "share_of_atoms": 0.038, "formation_energy_eV_per_atom": -1.067, "structure_is_from": "the Materials Project"}], "energy_above_that_mixture_meV_per_atom": 159}, "measured": ["The calculation began from the structure of COD 4328317 (Inorganic Chemistry, 2012, doi:10.1021/ic202063h)."], "notes_on_the_results": {"notes": ["DFT reaches this structure both by itself and after a learned potential has taken the relaxation's first steps. No distortion of lower symmetry was looked for, except any that an order of spins or orbitals brings, so the crystal may be unstable against one.", "The lowest orders that were compared lie within 1 meV per magnetic atom of each other, so in this method the crystal would order only below about 10 K, if at all, unless other pairs of spins couple more strongly.", "The crystal's relaxation moved far from the starting structure.", "Its volume ends 6% smaller than in the measured structure from which it began. The calculation leaves out thermal and zero-point expansion.", "Through its 2 N and 7 O, Gd shares an edge with 1 Gd. That count leaves out C.", "The strongest bonds, judged by their lengths, form chains and separate H₂O groups, and the shortest contact between those is H–O at 1.50 Å. Between atoms other than H it is O–O at 2.53 Å.", "The formation energy is relative to N₂ molecules, H₂ molecules, ferromagnetic hcp Gd, graphite and O₂ molecules.", "The magnetic order is undecided, since the lowest states are too close to rank with confidence.", "The band gap is indirect, from the zone-boundary point k = (0.5, 0.5, 0.5) to a point near k = (−0.3, 0.03, 0.33). The least direct gap lies at the zone-boundary point k = (0.5, 0.5, 0.5). Here k is in the reciprocal axes of the conventional cell."]}, "run_times": {"relaxation_and_ground_state": ["The learned potential PET-OMat, first guess at the structure, which DFT may not use (78 atoms): 43 s on 4 vCPUs (AMD EPYC).", "r²SCAN+rVV10 single point, 20 runs (spin-polarised): from 19 s (78 atoms, 16 k-points, light settings) to 42 s (156 atoms, 8 k-points, light settings) on 16 vCPUs (AMD EPYC), summing to 9.4 min.", "r²SCAN+rVV10 relaxation, 4 runs (78 atoms, spin-polarised): from 69 s to 1.7 min (both of those: 54 k-points, 2 steps) on 16 vCPUs (AMD EPYC), summing to 6.0 min.", "r²SCAN+rVV10 single point with band energies, 3 runs (78 atoms, 54 k-points, spin-polarised): from 1.7 min (bands at 30 k-points) to 2.9 min (bands at 95 k-points) on 16 vCPUs (AMD EPYC), summing to 7.2 min.", "Together these used 6.1 vCPU-hours."]}}